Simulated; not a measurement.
{"material": "amorphous Ga₄₁In₃₁Ge₁₅Sn₁₃ oxide", "nominal_atomic_percent": {"Ga": 15.53, "Ge": 5.68, "In": 11.74, "O": 62.12, "Sn": 4.92}, "how_its_cells_were_made": "The learned potential PET-MAD-S 1.6 cooled 6 melts of about 102 atoms (starting temperature 3200 to 3700 K) at 70 to 82 K/ps, with its pressure corrected to DFT's, to 45% of their starting temperature, and then to 300 K in a few ps. VASP, in r²SCAN+rVV10 without spin, then relaxed each glass's atoms and volume at 0 K. Springs kept the hot anions from pairing. So fast a quench leaves more disorder than a real glass has, and the composition may really crystallise or unmix.", "cell": "Number 5 of 6. One cell's values scatter about the glass's.", "atoms_in_the_cell": {"Ga": 16, "Ge": 6, "In": 12, "O": 64, "Sn": 5}, "structure": {"method": "A learned potential's quench, last relaxed in r²SCAN+rVV10 by our DFT code.", "cubic_cell_side_angstrom": 10.73, "positions_angstrom": {"Ga": [[3.98, 5.87, 5.86], [0.65, 4.42, 6.43], [2.15, 0.98, 1.93], [4.02, 3.96, 8.73], [8.38, 4.58, 5.29], [10.01, 0.99, 1.45], [7.86, 9.97, 2.61], [3.89, 0.68, 9.49], [8.97, 5.46, 0.56], [7.27, 1.5, 5.18], [5.84, 5.38, 0.55], [10.25, 8.36, 0.86], [7.43, 1.03, 9.94], [7.47, 9.4, 7.41], [0.56, 4.15, 1.83], [10.28, 9.47, 6.23]], "Ge": [[2.63, 3.21, 4.35], [6.74, 7.66, 4.53], [0.2, 9.88, 9.21], [4.96, 1.65, 1.28], [2.57, 8.45, 10.51], [4.89, 1.63, 6.65]], "In": [[8.92, 6.61, 7.99], [4.94, 7.19, 8.51], [7.83, 2.88, 2.2], [2.85, 6.08, 2.43], [6.93, 4.08, 8.39], [2.09, 0.67, 6.71], [0.91, 2.5, 9.56], [1.71, 7.45, 7.0], [7.4, 8.32, 10.34], [9.86, 6.83, 3.78], [10.37, 1.74, 4.32], [5.7, 4.65, 3.58]], "O": [[10.56, 4.29, 10.62], [3.84, 7.77, 6.64], [0.62, 0.31, 3.13], [4.33, 10.67, 7.3], [6.39, 8.71, 6.0], [2.15, 5.53, 6.33], [8.22, 5.45, 9.56], [2.71, 7.41, 3.97], [5.56, 0.63, 5.21], [4.47, 2.22, 8.35], [10.13, 5.27, 5.34], [6.34, 2.63, 6.53], [2.66, 10.02, 5.18], [7.99, 2.33, 8.75], [6.68, 9.2, 1.36], [7.43, 4.77, 1.33], [3.95, 4.36, 4.67], [9.73, 8.71, 9.68], [3.37, 1.55, 0.5], [7.85, 5.15, 6.92], [0.95, 9.36, 7.66], [8.94, 2.6, 5.64], [5.26, 0.35, 2.37], [3.99, 9.61, 10.19], [7.37, 10.13, 9.15], [0.24, 8.12, 2.59], [5.68, 7.02, 10.46], [3.35, 2.17, 5.92], [5.43, 4.2, 9.91], [2.24, 4.11, 8.99], [9.02, 8.43, 6.93], [0.45, 8.25, 5.22], [10.72, 3.16, 7.73], [1.12, 2.91, 5.3], [4.73, 5.26, 7.56], [8.12, 8.66, 3.87], [1.33, 9.8, 10.55], [0.29, 6.19, 8.13], [1.71, 4.42, 3.31], [8.1, 0.9, 3.53], [10.18, 0.73, 9.03], [6.97, 7.74, 8.31], [7.3, 3.54, 4.14], [2.79, 9.97, 2.24], [5.55, 6.32, 4.93], [10.01, 5.43, 2.19], [8.11, 0.28, 6.56], [2.11, 4.94, 0.85], [1.02, 7.37, 0.17], [4.87, 5.68, 2.07], [5.69, 3.01, 2.01], [0.0, 0.53, 6.12], [7.91, 6.25, 4.3], [3.02, 2.04, 3.13], [3.46, 7.77, 1.16], [2.8, 7.24, 9.12], [8.74, 7.3, 0.85], [2.14, 0.97, 8.75], [5.3, 8.68, 3.73], [9.99, 2.71, 2.5], [9.36, 10.0, 1.44], [5.67, 1.16, 10.43], [0.83, 1.67, 0.75], [8.38, 1.58, 0.68]], "Sn": [[4.58, 9.51, 5.53], [1.27, 5.66, 9.89], [9.34, 1.7, 7.41], [1.64, 9.08, 3.65], [4.71, 9.25, 1.81]]}}, "density": {"method": "The volume that VASP's r²SCAN+rVV10 gave after the learned potential's quench.", "known_error": "It was 4% from the measured density (root mean square) in 45 oxide glasses and dense films.", "g_per_cm3": 6.11}, "thermal_conductivity": {"method": "Calculated by the harmonic theory of Allen and Feldman, in r²SCAN+rVV10 without spin, by our plane-wave PAW DFT code. That relaxed the cell's atoms again at its volume, to 0.003 eV/Å, and found its force constants by perturbation theory, at 500 eV and Γ. They were interpolated to 4×4×4 wavevectors, with the long-ranged forces of the Born charges. A mode's diffusivity sums its couplings to the others by the heat flux, and we gave that sum's delta function a Gaussian's standard deviation of 1.1 meV, which is four spacings of the lower half of the modes. The modes have Bose–Einstein statistics, and the structure is frozen at every temperature. Anharmonicity, the long free paths of sound waves, any electrons' heat and a film's interfaces are left out.", "known_error": "It usually reads low, and it failed its check on films. For about 55 bulk oxide glasses at room temperature, it gave a median 0.8 of the measured value, and 0.65 to 1.1 for eight in ten. About a quarter of those were measured as diffusivities, which we multiplied by our own heat capacities. For 19 oxide and nitride films the median was 0.8 too, but that range was 0.5 to 1.6, and it predicted the changes between one laboratory's films no better than assuming none. In–Zn and In–Ga–Zn oxides read 0.45 to 0.75, and no oxide of Hf or Zr could be checked. Other temperatures are nearly unchecked, and the cold values can be much lower still, as Si₃N₄'s was at 100 K.", "at_300_k_w_per_m_k": 0.846, "along_x_y_and_z_at_300_k_w_per_m_k": [0.87, 0.782, 0.885], "by_temperature_w_per_m_k": {"100 K": 0.466, "150 K": 0.619, "200 K": 0.723, "250 K": 0.795, "300 K": 0.846, "400 K": 0.908, "500 K": 0.943, "600 K": 0.964}}, "dielectric_response": {"method": "Perturbation theory in r²SCAN+rVV10 by our DFT code, on a shifted 2×2×2 mesh, with the ions' part from the harmonic modes at Γ. One soft mode can dominate that part in a cell.", "known_error": "These weren't themselves checked against measurements. In 356 oxide cells both constants were a median 2% above those of a method in VASP, whose static constant erred by about 25% against measured oxides. That one was 1.6 to 1.8 times too high for five of nine films with much La or Zr, and only 0.4 to 0.6 of the four highest measured constants, those of Nb₂O₅, SrTa₂O₆, LaLuO₃ and a bismuth borate.", "electronic_dielectric_constant": 4.04, "static_dielectric_constant": 15.4, "mean_born_charges_e": {"Ga": 3.1, "Ge": 3.56, "In": 3.33, "O": -2.05, "Sn": 4.08}}, "run_times": ["r²SCAN+rVV10 relaxation, perturbation theory with a field and Allen–Feldman sums in our DFT code (103 atoms): 740 s on 16 vCPUs (AMD EPYC)."]}